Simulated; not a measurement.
{"formula": "Hf2NiGe2", "space_group": "C2/m", "property": "relaxed structure and formation energy", "method": {"name": "r²SCAN", "program": "dft", "known_error": "On alloys and other crystals with few anions or none in our tests, it missed measured formation enthalpies by 0.05 eV per atom and volumes by 1.5% on average. Its competing phases and elements may have used any of our builds. Put on one zero, their energies agreed within 0.13 meV per atom in nine of ten, but about one magnetic run in fifty ended in another state."}, "notes": ["A learned potential took the relaxation's first steps, and DFT finished it. No distortion of lower symmetry was looked for, except any that an order of spins or orbitals brings, so the crystal may be unstable against one.", "The values with spin–orbit coupling rest on a further run, with no atom moved. All the others leave it out.", "The hull is built from a list of measured and predicted phases of these elements, in the same method. Most of those were relaxed by a learned potential and then loosely by DFT, which in a few left the potential's cell as it was.", "In our tests the cohesive energies of 22 transition metals missed by 0.4 eV per atom on average, and a compound carries its elements' errors in proportion.", "The states at the Fermi level are averaged over about 0.1 eV.", "A label such as Hf1 counts that element's sites, in the structure's order.", "The formation energy is relative to hcp Hf, ferromagnetic fcc Ni and diamond Ge.", "Our list of phases has no other structure of this formula, so none was compared."], "values": {"formation_energy_eV_per_atom": -0.734, "energy_above_hull_meV_per_atom": 24, "cohesive_energy_eV_per_atom": 5.76, "band_gap_eV": 0.0, "states_at_fermi_level_per_eV_per_atom": 0.52, "unenhanced_sommerfeld_coefficient_mJ_per_K2_per_mol_of_atoms": 1.22, "density_g_per_cm3": 11.4, "volume_Å3_per_atom": 16.34, "magnetic_order": "none", "formation_energy_with_spin_orbit_eV_per_atom": -0.734, "band_gap_with_spin_orbit_eV": 0.0, "states_at_fermi_level_with_spin_orbit_per_eV_per_atom": 0.52, "dimensions_of_bonding": 3, "is_polar": false, "nearest_neighbours_Å": {"Ni–Ge": 2.3, "Hf–Ge": 2.72}, "neighbours": {"Hf1": "7 Ge at 2.72 to 3.10 Å, 4 Ni (1 at 2.82, 2 at 2.86 and 1 at 3.14 Å) and 5 Hf at 3.32 to 3.68 Å", "Hf2": "6 Ge at 2.73 to 2.92 Å, 2 Ni at 2.90 Å and 7 Hf at 3.26 to 3.68 Å", "Ni": "4 Ge (2 at 2.30, 1 at 2.37 and 1 at 2.47 Å) and 6 Hf at 2.82 to 3.14 Å", "Ge1": "3 Ni (2 at 2.30 and 1 at 2.47 Å), 1 Ge at 2.63 Å and 6 Hf (3 at 2.84, 2 at 2.92 and 1 at 3.10 Å)", "Ge2": "1 Ni at 2.37 Å, 1 Ge at 2.59 Å and 7 Hf at 2.72 to 2.92 Å"}, "shortest_distances_of_other_pairs_Å": {"Ni–Ni": 3.41}, "lowest_mixture_of_other_formulas": [{"formula": "HfNiGe", "space_group": "F-43m", "share_of_atoms": 0.6, "formation_energy_eV_per_atom": -0.802, "structure_is_by_analogy": true}, {"formula": "Hf5Ge4", "space_group": "Pnma", "share_of_atoms": 0.3, "formation_energy_eV_per_atom": -0.763, "structure_is_from": "the Materials Project"}, {"formula": "HfGe2", "space_group": "Cmcm", "share_of_atoms": 0.1, "formation_energy_eV_per_atom": -0.479, "structure_is_from": "the Materials Project"}], "energy_above_that_mixture_meV_per_atom": 24}, "structure": {"cell": {"a": 9.787, "b": 3.917, "c": 9.6, "beta": 117.41}, "sites": [["Hf", "4i", 0.0035, 0, 0.1744], ["Hf", "4i", 0.1865, 0, 0.606], ["Ni", "4i", 0.2844, 0, 0.1585], ["Ge", "4i", 0.349, 0, 0.9387], ["Ge", "4i", 0.471, 0, 0.6186]], "relaxed_in": "r²SCAN", "before_relaxation": {"source": "a calculated one from the Alexandria database", "space_group": "C2/m", "cell": {"a": 9.832, "b": 3.954, "c": 9.644, "beta": 117.28}, "sites": [["Hf", "4i", 0.0028, 0, 0.1742], ["Hf", "4i", 0.1854, 0, 0.6054], ["Ni", "4i", 0.2842, 0, 0.1597], ["Ge", "4i", 0.3491, 0, 0.9382], ["Ge", "4i", 0.4697, 0, 0.6182]]}}, "notes_on_the_results": {"notes": ["The relaxed crystal is itself among the listed phases, one from Alexandria.", "No lower state came from starting with parallel or opposed spins."]}, "run_times": {"relaxation_and_ground_state": ["The learned potential PET-OMat, first guess at the structure, which DFT may not use (10 atoms): 11 s on 4 vCPUs (AMD EPYC).", "r²SCAN single point, 14 runs: from 12 s (10 atoms, 240 k-points, light settings) to 3.5 min (20 atoms, 120 k-points, spin-polarised, light settings) on 4 vCPUs, summing to 12 min.", "r²SCAN relaxation (10 atoms, 240 k-points, 7 steps): 92 s on 4 vCPUs (Intel Xeon Platinum 8375C).", "r²SCAN single point with band energies (10 atoms, 288 k-points, bands at 432 k-points): 20 s on 16 vCPUs (AMD EPYC).", "r²SCAN single point with density of states (10 atoms, 135 k-points, 1,080-point k-mesh for the density of states): 80 s on 4 vCPUs (Intel Xeon Platinum 8259CL).", "r²SCAN+SOC single point with density of states (10 atoms, 135 k-points, 1,080-point k-mesh for the density of states): 51 s on 16 vCPUs (AMD EPYC).", "Together these used 78 vCPU-minutes."]}}